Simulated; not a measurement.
{"formula": "La8Ru2Ir3", "space_group": "C2/m", "property": "Bader charges", "method": {"name": "r²SCAN, with Bader's analysis of the density", "program": "our DFT code", "known_error": "In our tests on over 100 crystals, our DFT code's and VASP's mean charges of an element differed by 0.01 e in the median, and by about 0.3 e at most, in perchlorates, where our DFT code's match a calculation with all the electrons."}, "notes": ["Sites are numbered by element in the order of the structure's list, and are given only where an element's atoms differ by 0.05 e or more.", "A Bader charge is not an oxidation state: in a salt it's usually smaller, and in an alloy it also counts how the atoms share the space.", "Our own script averages the atoms' charges, and gives any maximum of the density on a bond between two like atoms of a non-metal or metalloid to those atoms.", "Electrons between the atoms, as in an electride, count as an atom's unless the density has a maximum there.", "The values leave out spin–orbit coupling."], "values": {"mean_charges_e": {"La": 1.13, "Ru": -1.77, "Ir": -1.84}, "charges_of_unlike_sites_e": {"La1": 1.14, "La2": 1.08, "La3": 1.15}, "mean_basin_volumes_Å3": {"La": 29.2, "Ru": 34.0, "Ir": 33.1}}, "structure": {"cell": {"a": 14.539, "b": 8.361, "c": 7.088, "beta": 111.4}, "sites": [["La", "4i", 0.1193, 0, 0.7472], ["La", "4i", 0.3716, 0, 0.2896], ["La", "8j", 0.1259, 0.2444, 0.2651], ["Ru", "4i", 0.263, 0, 0.5771], ["Ir", "2a", 0, 0, 0], ["Ir", "4h", 0, 0.2569, 0.5]], "relaxed_in": "r²SCAN", "starting_structure": "a calculated one from the Alexandria database"}, "ground_state": {"method": "r²SCAN", "program": "our DFT code", "energy_above_hull_meV_per_atom": 47, "magnetic_order": "none"}, "run_times": {"this_property": ["Our DFT code, r²SCAN single point with Bader charges (13 atoms, 216 k-points): 25 s on 16 vCPUs (AMD EPYC)."]}}